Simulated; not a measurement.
{"formula": "BaZrGe3O9", "space_group": "P-6c2", "property": "electric field gradients and quadrupole couplings", "method": {"name": "r²SCAN", "program": "dft", "known_error": "In our tests on 74 crystals, 83 quadrupole couplings of various elements lay typically 10% from the measured ones, and within 25% four times in five, though small ones can be far off."}, "notes": ["The gradients are for atoms at rest. Vzz is the tensor's principal value of largest size. A coupling is the size of eQVzz/h, for the isotope's tabulated quadrupole moment Q (Stone, IAEA, INDC(NDS)-0833, 2021). A site's number counts its element's sites in the structure's order.", "The remaining notes are on the crystal's structure and ground state.", "The gap in r²SCAN is typically 20 to 30% too narrow, by our tests."], "values": {"sites": {"Ba": {"Vzz_1e21_V_per_m2": 12.5, "asymmetry": 0.0, "isotope": "137Ba", "quadrupole_coupling_size_MHz": 71.5, "highest_NQR_line_MHz": 35.7}, "Zr": {"Vzz_1e21_V_per_m2": -0.39, "asymmetry": 0.0, "isotope": "91Zr", "quadrupole_coupling_size_MHz": 1.68, "highest_NQR_line_MHz": 0.504}, "Ge": {"Vzz_1e21_V_per_m2": 6.31, "asymmetry": 0.77, "isotope": "73Ge", "quadrupole_coupling_size_MHz": 29.9, "highest_NQR_line_MHz": 4.74}, "O1": {"Vzz_1e21_V_per_m2": 11.2, "asymmetry": 0.63, "Vzz_axis": "at right angles to c", "isotope": "17O", "quadrupole_coupling_size_MHz": 6.94, "highest_NQR_line_MHz": 1.95}, "O2": {"Vzz_1e21_V_per_m2": 9.11, "asymmetry": 0.19, "Vzz_axis": "towards a neighbouring Ge", "isotope": "17O", "quadrupole_coupling_size_MHz": 5.64, "highest_NQR_line_MHz": 1.68}}}, "structure": {"cell": {"a": 6.947, "c": 10.492}, "sites": [["Ba", "2a", 0, 0, 0], ["Zr", "2c", "1/3", "2/3", 0], ["Ge", "6k", 0.4386, 0.0428, 0.25], ["O", "6k", 0.4021, 0.2772, 0.25], ["O", "12l", 0.0979, 0.4059, 0.1118]], "relaxed_in": "r²SCAN", "starting_structure": "a calculated one from the Open Quantum Materials Database"}, "ground_state": {"method": "r²SCAN", "program": "dft", "energy_above_hull_meV_per_atom": 12, "magnetic_order": "none"}, "notes_on_the_results": {"notes": ["By Löwdin's projections, O1's p orbital along the axis of Vzz holds 1.50 electrons, and the two across it 1.79 each on average; O2's p orbital along the axis of Vzz holds 1.54 electrons, and the two across it 1.76 each on average. These counts move charge from anions to cations, so they compare only between sites with like neighbours, and to about 0.03 electron. In our tests such counts followed large changes of a gradient, but not always those of about 10%."]}, "run_times": {"this_property": ["r²SCAN single point with electric field gradients (28 atoms, 108 k-points): 28 s on 4 vCPUs (AMD EPYC).", "r²SCAN single point (28 atoms, 108 k-points): 49 s on 4 vCPUs (AMD EPYC).", "Together these used 5.1 vCPU-minutes."]}}